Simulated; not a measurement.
{"formula": "K2AgAsO4", "space_group": "I-4", "property": "refractive index and optical absorption", "method": {"name": "r²SCAN by independent particles, moved to HSE06's gap, without excitons, local fields, phonons or spin–orbit coupling", "program": "dft", "known_error": "In our tests on 54 crystals with direct gaps over 1.2 eV, it missed the refractive index measured below the gap by 3% on average, while Abbe numbers were about a quarter too high, and absorption near the edge was often only half the measured."}, "notes": ["The onsets share the error of HSE06's gap. In our tests on 80 compounds of Cu or Ag, HSE06 missed the measured gap by 0.35 eV on average, and was usually too narrow.", "The remaining notes are on the crystal's structure and ground state.", "r²SCAN puts Cu's and Ag's filled d levels too high, so such a compound's gap is typically 0.8 to 1.5 eV too narrow, and can close."], "structure": {"cell": {"a": 6.193, "c": 7.022}, "sites": [["K", "2a", 0, 0, 0], ["K", "2c", 0, 0.5, 0.25], ["Ag", "2b", 0, 0, 0.5], ["As", "2d", 0, 0.5, 0.75], ["O", "8g", 0.1414, 0.3232, 0.6129]], "relaxed_in": "r²SCAN", "starting_structure": "a calculated one from the Alexandria database"}, "values": {"refractive_index_at_long_wavelengths": 1.71, "electronic_permittivity": 2.91, "refractive_index_at_589_nm": 1.73, "refractive_index_at_589_nm_by_polarisation": {"across c": 1.74, "along c": 1.72}, "birefringence_at_long_wavelengths": 0.018, "birefringence_at_589_nm": 0.02, "abbe_number": 36, "onset_of_direct_absorption_at_1_per_μm_eV": 3.77, "onset_above_band_gap_eV": 0.49, "onset_of_direct_absorption_at_10_per_μm_eV": 5.8, "direct_absorption_at_589_nm_per_μm": 0, "efficiency_of_an_ideal_solar_cell_0.5_μm_thick_by_direct_absorption_percent": 0.6}, "ground_state": {"method": "r²SCAN", "program": "dft", "energy_above_hull_meV_per_atom": 23, "magnetic_order": "none"}, "notes_on_the_results": {"notes": ["Every transition is moved up by 1.21 eV, which makes the least direct gap 3.49 eV, as in HSE06. The band gap in HSE06 is 3.28 eV, and without phonons nothing is absorbed between the two.", "The transition across r²SCAN's least direct gap, at Γ, is weak: its Kane energy 2|p|²/m is 0.26 eV, as a mean over polarisations (0.00 across c and 0.79 along c). The first transition at that point whose mean Kane energy is 1 eV or more lies 2.15 eV higher.", "Some polarisation reaches 1 per μm at 3.52 eV, and at 4.23 eV all of them do, a spread of 0.70 eV. By axis, it is first reached at 4.23 eV across c and 3.52 eV along c.", "Up to 10 eV, the mean ε₂, smoothed by 0.1 eV, has peaks of 1.5 at 6.6 eV and 2.7 at 8.6 eV."]}, "run_times": {"this_property": ["HSE06 single point (8 atoms, 4×4×4 k-mesh): 10 s on 16 vCPUs (Intel Xeon).", "r²SCAN single point with independent-particle optics (8 atoms, 5×5×5 k-mesh, 66 bands, k·p interpolation between the k-points): 47 s on 4 vCPUs (Intel Xeon).", "r²SCAN single point with independent-particle optics (8 atoms, 5×5×5 k-mesh, 1 k-point for the optics, 13 empty bands): 20 s on 4 vCPUs (Intel Xeon).", "Together these used 7.1 vCPU-minutes."]}}